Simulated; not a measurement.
{"series": "Mg adatoms at steps of Pd", "what_changes": "the step", "about": "These values are gathered from the members' own records, and the series may have further members that aren't given here. A pair of members is compared in the methods that have both. The methods disagree on it if two put it in opposite orders, each by more than any stated margin, and it's otherwise too close to tell if one is within that margin. Signs are counted likewise. A percentage is null where the mean size is within the margin. Agreement between methods doesn't show that they're right.", "quantities": [{"quantity": "barrier for hopping along the step's foot, in eV", "methods_and_checks": ["Plane-wave PAW in the DFT code. Sites and paths were searched on a learned potential that was corrected to each member's first method, and were converged in every semilocal one, while any hybrid's values are single points. The steps lie only four to six rows apart, and wider terraces weren't tried. That, the slab's thinness and its k-mesh can each move a small value by a large part of itself. A barrier for hopping is the highest saddle on the lowest route that was found from the adatom's lowest site to a copy of it, less that site's energy. Against 5 measured barriers along steps, r²SCAN+rVV10's median error is 35% (0.27 eV), and against 10 measured Ehrlich–Schwoebel barriers it is 0.15 eV (120% of their mean size), with 0.68 eV the worst. PBEsol's are 39% and 136%, and RPBE's 30% and 98%. Always guessing the median measured value would err by 18% and 0.05 eV (44%), so both miss our marks. It was noticed afterwards that one measured descent probably counts from a trap at the step's brink. Counted so, r²SCAN+rVV10's median error falls to 0.10 eV (85%), which still misses. Real steps have kinks, at which descent can be easier."], "members": [{"member": "a B step (with a triangular microfacet) of Pd(111)", "note": "Its own record lists a doubt.", "PBEsol": 0.248, "r²SCAN+rVV10": 0.255, "RPBE": 0.233}, {"member": "a close-packed step of Pd(100)", "note": "Its own record lists a doubt.", "PBEsol": 0.386, "r²SCAN+rVV10": 0.408, "RPBE": 0.379}, {"member": "an A step (with a square microfacet) of Pd(111)", "note": "Its own record lists a doubt.", "PBEsol": 0.319, "r²SCAN+rVV10": 0.308, "RPBE": 0.317}], "agreement": {"margin": 0.02, "all methods": {"on_each_member's_sign": {"agree": 3, "disagree": 0}, "on_each_pair's_order": {"agree": 3, "disagree": 0}}, "r²SCAN+rVV10 against PBEsol": {"on_each_member's_sign": {"agree": 3, "disagree": 0}, "on_each_pair's_order": {"agree": 3, "disagree": 0}, "mean_difference": 0.006, "mean_absolute_difference_as_percent_of_the_mean_size": 4.2, "mean_absolute_difference_in_changes_between_members_as_percent_of_their_mean_size": 23.9}, "RPBE against PBEsol": {"on_each_member's_sign": {"agree": 3, "disagree": 0}, "on_each_pair's_order": {"agree": 3, "disagree": 0}, "mean_difference": -0.008, "mean_absolute_difference_as_percent_of_the_mean_size": 2.5, "mean_absolute_difference_in_changes_between_members_as_percent_of_their_mean_size": 9.4}}}, {"quantity": "Ehrlich–Schwoebel barrier, by a hop, in eV", "methods_and_checks": ["Plane-wave PAW in the DFT code. Sites and paths were searched on a learned potential that was corrected to each member's first method, and were converged in every semilocal one, while any hybrid's values are single points. The steps lie only four to six rows apart, and wider terraces weren't tried. That, the slab's thinness and its k-mesh can each move a small value by a large part of itself. An Ehrlich–Schwoebel barrier is the descent's saddle less that of the terrace's hop. Against 5 measured barriers along steps, r²SCAN+rVV10's median error is 35% (0.27 eV), and against 10 measured Ehrlich–Schwoebel barriers it is 0.15 eV (120% of their mean size), with 0.68 eV the worst. PBEsol's are 39% and 136%, and RPBE's 30% and 98%. Always guessing the median measured value would err by 18% and 0.05 eV (44%), so both miss our marks. It was noticed afterwards that one measured descent probably counts from a trap at the step's brink. Counted so, r²SCAN+rVV10's median error falls to 0.10 eV (85%), which still misses. Real steps have kinks, at which descent can be easier."], "members": [{"member": "a B step (with a triangular microfacet) of Pd(111)", "note": "Its own record lists a doubt.", "PBEsol": 0.639, "r²SCAN+rVV10": 0.607, "RPBE": 0.533}, {"member": "a close-packed step of Pd(100)", "note": "Its own record lists a doubt.", "PBEsol": 0.371, "r²SCAN+rVV10": 0.43, "RPBE": 0.33}, {"member": "an A step (with a square microfacet) of Pd(111)", "note": "Its own record lists a doubt.", "PBEsol": 0.552, "r²SCAN+rVV10": 0.598, "RPBE": 0.493}], "agreement": {"margin": 0.02, "all methods": {"on_each_member's_sign": {"agree": 3, "disagree": 0}, "on_each_pair's_order": {"agree": 2, "disagree": 0, "too_close_to_tell": 1}}, "r²SCAN+rVV10 against PBEsol": {"on_each_member's_sign": {"agree": 3, "disagree": 0}, "on_each_pair's_order": {"agree": 2, "disagree": 0, "too_close_to_tell": 1}, "mean_difference": 0.0243, "mean_absolute_difference_as_percent_of_the_mean_size": 8.8, "mean_absolute_difference_in_changes_between_members_as_percent_of_their_mean_size": 34.0}, "RPBE against PBEsol": {"on_each_member's_sign": {"agree": 3, "disagree": 0}, "on_each_pair's_order": {"agree": 3, "disagree": 0}, "mean_difference": -0.0687, "mean_absolute_difference_as_percent_of_the_mean_size": 13.2, "mean_absolute_difference_in_changes_between_members_as_percent_of_their_mean_size": 24.3}}}, {"quantity": "Ehrlich–Schwoebel barrier, by exchange, in eV", "methods_and_checks": ["Plane-wave PAW in the DFT code. Sites and paths were searched on a learned potential that was corrected to each member's first method, and were converged in every semilocal one, while any hybrid's values are single points. The steps lie only four to six rows apart, and wider terraces weren't tried. That, the slab's thinness and its k-mesh can each move a small value by a large part of itself. An Ehrlich–Schwoebel barrier is the descent's saddle less that of the terrace's hop. Against 5 measured barriers along steps, r²SCAN+rVV10's median error is 35% (0.27 eV), and against 10 measured Ehrlich–Schwoebel barriers it is 0.15 eV (120% of their mean size), with 0.68 eV the worst. PBEsol's are 39% and 136%, and RPBE's 30% and 98%. Always guessing the median measured value would err by 18% and 0.05 eV (44%), so both miss our marks. It was noticed afterwards that one measured descent probably counts from a trap at the step's brink. Counted so, r²SCAN+rVV10's median error falls to 0.10 eV (85%), which still misses. Real steps have kinks, at which descent can be easier."], "members": [{"member": "a B step (with a triangular microfacet) of Pd(111)", "note": "Its own record lists a doubt.", "PBEsol": 0.373, "r²SCAN+rVV10": 0.307, "RPBE": 0.221}, {"member": "a close-packed step of Pd(100)", "note": "Its own record lists a doubt.", "PBEsol": 0.268, "r²SCAN+rVV10": 0.249, "RPBE": 0.036}, {"member": "an A step (with a square microfacet) of Pd(111)", "note": "Its own record lists a doubt.", "PBEsol": 0.555, "r²SCAN+rVV10": 0.513, "RPBE": 0.352}], "agreement": {"margin": 0.02, "all methods": {"on_each_member's_sign": {"agree": 3, "disagree": 0}, "on_each_pair's_order": {"agree": 3, "disagree": 0}}, "r²SCAN+rVV10 against PBEsol": {"on_each_member's_sign": {"agree": 3, "disagree": 0}, "on_each_pair's_order": {"agree": 3, "disagree": 0}, "mean_difference": -0.0423, "mean_absolute_difference_as_percent_of_the_mean_size": 10.6, "mean_absolute_difference_in_changes_between_members_as_percent_of_their_mean_size": 16.4}, "RPBE against PBEsol": {"on_each_member's_sign": {"agree": 3, "disagree": 0}, "on_each_pair's_order": {"agree": 3, "disagree": 0}, "mean_difference": -0.196, "mean_absolute_difference_as_percent_of_the_mean_size": 49.1, "mean_absolute_difference_in_changes_between_members_as_percent_of_their_mean_size": 27.9}}}, {"quantity": "energy at the step's foot, from the terrace, in eV", "methods_and_checks": ["Plane-wave PAW in the DFT code. Sites and paths were searched on a learned potential that was corrected to each member's first method, and were converged in every semilocal one, while any hybrid's values are single points. The steps lie only four to six rows apart, and wider terraces weren't tried. That, the slab's thinness and its k-mesh can each move a small value by a large part of itself. It is negative where the step's foot binds the adatom more strongly than the terrace does. It wasn't checked against measurements."], "members": [{"member": "a B step (with a triangular microfacet) of Pd(111)", "note": "Its own record lists a doubt.", "PBEsol": -0.709, "r²SCAN+rVV10": -0.735, "RPBE": -0.666}, {"member": "a close-packed step of Pd(100)", "note": "Its own record lists a doubt.", "PBEsol": -0.459, "r²SCAN+rVV10": -0.417, "RPBE": -0.39}, {"member": "an A step (with a square microfacet) of Pd(111)", "note": "Its own record lists a doubt.", "PBEsol": -0.827, "r²SCAN+rVV10": -0.818, "RPBE": -0.763}], "agreement": {"margin": 0.02, "all methods": {"on_each_member's_sign": {"agree": 3, "disagree": 0}, "on_each_pair's_order": {"agree": 3, "disagree": 0}}, "r²SCAN+rVV10 against PBEsol": {"on_each_member's_sign": {"agree": 3, "disagree": 0}, "on_each_pair's_order": {"agree": 3, "disagree": 0}, "mean_difference": 0.00833, "mean_absolute_difference_as_percent_of_the_mean_size": 3.9, "mean_absolute_difference_in_changes_between_members_as_percent_of_their_mean_size": 18.5}, "RPBE against PBEsol": {"on_each_member's_sign": {"agree": 3, "disagree": 0}, "on_each_pair's_order": {"agree": 3, "disagree": 0}, "mean_difference": 0.0587, "mean_absolute_difference_as_percent_of_the_mean_size": 8.8, "mean_absolute_difference_in_changes_between_members_as_percent_of_their_mean_size": 7.1}}}, {"quantity": "adsorption energy at the step's foot, in eV", "methods_and_checks": ["Plane-wave PAW in the DFT code. Sites and paths were searched on a learned potential that was corrected to each member's first method, and were converged in every semilocal one, while any hybrid's values are single points. The steps lie only four to six rows apart, and wider terraces weren't tried. That, the slab's thinness and its k-mesh can each move a small value by a large part of itself. An adsorption energy is from the clean slab and the free atom, and is negative where the atom binds. Against 26 measured adsorption energies of metal atoms, nearly all on metals, r²SCAN+rVV10's median error is 26% (0.53 eV; always guessing the measured median gives 15%), and it binds too strongly in 21. That misses our mark of 10%."], "members": [{"member": "a B step (with a triangular microfacet) of Pd(111)", "note": "Its own record lists a doubt.", "PBEsol": -3.646, "r²SCAN+rVV10": -3.694, "RPBE": -2.891}, {"member": "a close-packed step of Pd(100)", "note": "Its own record lists a doubt.", "PBEsol": -3.766, "r²SCAN+rVV10": -3.813, "RPBE": -2.995}, {"member": "an A step (with a square microfacet) of Pd(111)", "note": "Its own record lists a doubt.", "PBEsol": -3.772, "r²SCAN+rVV10": -3.799, "RPBE": -2.999}], "agreement": {"margin": 0.02, "all methods": {"on_each_member's_sign": {"agree": 3, "disagree": 0}, "on_each_pair's_order": {"agree": 2, "disagree": 0, "too_close_to_tell": 1}}, "r²SCAN+rVV10 against PBEsol": {"on_each_member's_sign": {"agree": 3, "disagree": 0}, "on_each_pair's_order": {"agree": 2, "disagree": 0, "too_close_to_tell": 1}, "mean_difference": -0.0407, "mean_absolute_difference_as_percent_of_the_mean_size": 1.1, "mean_absolute_difference_in_changes_between_members_as_percent_of_their_mean_size": 16.7}, "RPBE against PBEsol": {"on_each_member's_sign": {"agree": 3, "disagree": 0}, "on_each_pair's_order": {"agree": 2, "disagree": 0, "too_close_to_tell": 1}, "mean_difference": 0.766, "mean_absolute_difference_as_percent_of_the_mean_size": 20.6, "mean_absolute_difference_in_changes_between_members_as_percent_of_their_mean_size": 14.3}}}]}